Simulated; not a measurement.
{"series": "H beside As on the Ga site of In₀.₅Ga₀.₅As in a stack of Al₂O₃ on cation-terminated In₀.₅Ga₀.₅As(001), by its depth at interface 1, the upper cation-terminated (001) face of In₀.₅Ga₀.₅As under Al₂O₃", "what_changes": "its depth, and with it the local bonds and strain, which differ from site to site", "about": "These values are gathered from the members' own records, and the series may have further members that aren't given here. A pair of members is compared in the methods that have both. The methods disagree on it if two put it in opposite orders, each by more than any stated margin, and it's otherwise too close to tell if one is within that margin. Signs are counted likewise. A percentage is null where the mean size is within the margin. Agreement between methods doesn't show that they're right.", "quantities": [{"quantity": "the binding energy against the free atoms or radicals, in eV, with the Fermi level at mid-gap in In₀.₅Ga₀.₅As", "methods_and_checks": ["Plane-wave PAW DFT, with waves that fade out about a cutoff of 510 eV and end at 561, the one k-point (¼, ¼, ¼) and 0.01 eV of Gaussian smearing. The meta-GGA r²SCAN and the screened hybrid HSE06 each relaxed all the atoms, at a fixed lattice. The learned potential PET-MAD proposed the forms. Each defect is in its lowest held charge, and a group such as OH is whole unless a note says otherwise. A layer's band edges are calculated apart, in the same functional on a k-mesh, and lined up by the potential at its inner atoms. They are the bulk material's, and lack a thin layer's confinement, though a monolayer's are those of the lone sheet. A crystal's have r²SCAN's shift from spin–orbit coupling, which nothing else has, and a glass's lie in the tails of its bands. Against 10 measured activation energies of H₂'s reaction with dangling bonds and of the H's loss, with zero-point terms, HSE06 was 0.35 eV off on average (16% of their size). That missed our marks, but beat predicting no change between like cases. The others' mean misses were: HISS 0.36 eV (17%), r²SCAN 0.39 eV (18%). At the Si and Ge of a channel, its barriers counted from H₂ in the gas were on average 0.33 eV too low (21%), and its energies to free an H atom 0.48 eV too high (18%). Some of the measured barriers count from H₂ dissolved in the oxide, which could move that first error by 0.1 eV (6%) either way. Those are all in Si, SiGe, SiC or SiO₂, and no other material's, passivant's or step's energy was checked. r²SCAN's anharmonic X–H stretches were on average 2.6% from 12 measured ones, some of them on free surfaces. That failed our check, as it did no better between like cases than predicting no change. Against 10 measured levels of dangling bonds at Si and SiC under SiO₂, HSE06 was 0.58 eV off on average (28% of the gap). That failed our check, as it did no better between like cases than predicting no change. On Si its +1/0 levels were on average 0.31 eV too low (28%), and its 0/−1 levels 0.13 eV too high (12%). On SiC those of a C adatom over a second-layer C, which may not be the measured centre, were 2.01 eV too high (62%). Against 46 measured levels of main-group defects in bulk crystals, placed in the middle of such stacks' channels, HSE06 gave a value for 43, and was 0.13 eV off on average (7% of the gap). That missed our marks, but beat predicting no change between like cases. Against 24 measured levels of transition metals placed likewise, HSE06 was 0.18 eV off on average (13% of the gap). That passed our check. Against 9 measured levels in insulators, which are less surely assigned, HSE06 gave a value for 7, and was 0.54 eV off on average (8% of the insulator's calculated gap), mostly too low. That missed our marks, but beat predicting no change between like cases. Against 36 measured valence offsets at insulators, HSE06 was 0.73 eV off on average (36% of their size), mostly too low. That missed our marks, but beat predicting no change between like cases. HSE06's isotropic hyperfine couplings were a median of 22% from 9 measured ones. That missed our marks, but beat predicting no change between like cases. For Al₂O₃ on cation-terminated In₀.₅Ga₀.₅As(001), the HSE06 barrier for holes from In₀.₅Ga₀.₅As into amorphous Al₂O₃, as a mean over its interfaces, is 0.50 eV (19%) under one laboratory's measurement. For Al₂O₃ on cation-terminated In₀.₅Ga₀.₅As(001), the HSE06 barrier for electrons from the valence edge of In₀.₅Ga₀.₅As into amorphous Al₂O₃, as a mean over its interfaces, is 0.08 eV (2%) under the median of 2 laboratories' measurements. On Al₂O₃ on cation-terminated In₀.₅Ga₀.₅As(001): The disorder of so small a cell leaves a built-in field of about 0.5 V/nm in the film, in HSE06, which shifts its levels with depth."], "members": [{"member": "at a depth of 0.6 Å (Ga104, which was bonded to two As and two O)", "note": "At mid-gap HSE06 has the charge +2 when bare, and +1 with the passivant. In HSE06's charge +3, +2, +1 and 0 the passivant isn't bonded to As263, as it is in the rest. A level between the two sorts moves the passivant, which may have a barrier. With the passivant: In charge +1, 0 and −1 the atoms ended in different forms in HSE06 and r²SCAN, so part of their difference is one of structure. With the passivant: In HSE06's charge +1 the stack has rebonded well beyond the defect, and an atom over 5 Å away has moved by over 1 Å. Its energy and levels include that rearrangement.", "r²SCAN": 2.52}, {"member": "at a depth of 3.1 Å (Ga86, which was bonded to four As)", "note": "At mid-gap HSE06 has the charge +1 when bare, and +1 with the passivant. In HSE06's charge +1 the passivant isn't bonded to As263, as it is in the rest. A level between the two sorts moves the passivant, which may have a barrier. Bare: In charge 0 the atoms ended in different forms in HSE06 and r²SCAN, so part of their difference is one of structure. Bare: In HSE06's charge 0 one of the stack's own H atoms has left its bond (Ga102–H114), which makes another defect. Its energy and levels include that reaction.", "HSE06": 2.06, "HISS": 2.13, "r²SCAN": 2.1}, {"member": "at a depth of 9.4 Å (Ga54, which was bonded to four As)", "note": "At mid-gap HSE06 has the charge +1 when bare, and +1 with the passivant. In HSE06's charge +1 the passivant isn't bonded to As263, as it is in the rest. A level between the two sorts moves the passivant, which may have a barrier.", "HSE06": 2.1, "HISS": 2.19, "r²SCAN": 2.13}]}, {"quantity": "the energy that passivation takes up, in eV, with atoms exchanged with their elements and the Fermi level at mid-gap in In₀.₅Ga₀.₅As", "methods_and_checks": ["Plane-wave PAW DFT, with waves that fade out about a cutoff of 510 eV and end at 561, the one k-point (¼, ¼, ¼) and 0.01 eV of Gaussian smearing. The meta-GGA r²SCAN and the screened hybrid HSE06 each relaxed all the atoms, at a fixed lattice. The learned potential PET-MAD proposed the forms. Each defect is in its lowest held charge, and a group such as OH is whole unless a note says otherwise. A layer's band edges are calculated apart, in the same functional on a k-mesh, and lined up by the potential at its inner atoms. They are the bulk material's, and lack a thin layer's confinement, though a monolayer's are those of the lone sheet. A crystal's have r²SCAN's shift from spin–orbit coupling, which nothing else has, and a glass's lie in the tails of its bands. Against 10 measured activation energies of H₂'s reaction with dangling bonds and of the H's loss, with zero-point terms, HSE06 was 0.35 eV off on average (16% of their size). That missed our marks, but beat predicting no change between like cases. The others' mean misses were: HISS 0.36 eV (17%), r²SCAN 0.39 eV (18%). At the Si and Ge of a channel, its barriers counted from H₂ in the gas were on average 0.33 eV too low (21%), and its energies to free an H atom 0.48 eV too high (18%). Some of the measured barriers count from H₂ dissolved in the oxide, which could move that first error by 0.1 eV (6%) either way. Those are all in Si, SiGe, SiC or SiO₂, and no other material's, passivant's or step's energy was checked. r²SCAN's anharmonic X–H stretches were on average 2.6% from 12 measured ones, some of them on free surfaces. That failed our check, as it did no better between like cases than predicting no change. Against 10 measured levels of dangling bonds at Si and SiC under SiO₂, HSE06 was 0.58 eV off on average (28% of the gap). That failed our check, as it did no better between like cases than predicting no change. On Si its +1/0 levels were on average 0.31 eV too low (28%), and its 0/−1 levels 0.13 eV too high (12%). On SiC those of a C adatom over a second-layer C, which may not be the measured centre, were 2.01 eV too high (62%). Against 46 measured levels of main-group defects in bulk crystals, placed in the middle of such stacks' channels, HSE06 gave a value for 43, and was 0.13 eV off on average (7% of the gap). That missed our marks, but beat predicting no change between like cases. Against 24 measured levels of transition metals placed likewise, HSE06 was 0.18 eV off on average (13% of the gap). That passed our check. Against 9 measured levels in insulators, which are less surely assigned, HSE06 gave a value for 7, and was 0.54 eV off on average (8% of the insulator's calculated gap), mostly too low. That missed our marks, but beat predicting no change between like cases. Against 36 measured valence offsets at insulators, HSE06 was 0.73 eV off on average (36% of their size), mostly too low. That missed our marks, but beat predicting no change between like cases. HSE06's isotropic hyperfine couplings were a median of 22% from 9 measured ones. That missed our marks, but beat predicting no change between like cases. For Al₂O₃ on cation-terminated In₀.₅Ga₀.₅As(001), the HSE06 barrier for holes from In₀.₅Ga₀.₅As into amorphous Al₂O₃, as a mean over its interfaces, is 0.50 eV (19%) under one laboratory's measurement. For Al₂O₃ on cation-terminated In₀.₅Ga₀.₅As(001), the HSE06 barrier for electrons from the valence edge of In₀.₅Ga₀.₅As into amorphous Al₂O₃, as a mean over its interfaces, is 0.08 eV (2%) under the median of 2 laboratories' measurements. On Al₂O₃ on cation-terminated In₀.₅Ga₀.₅As(001): The disorder of so small a cell leaves a built-in field of about 0.5 V/nm in the film, in HSE06, which shifts its levels with depth."], "members": [{"member": "at a depth of 0.6 Å (Ga104, which was bonded to two As and two O)", "note": "At mid-gap HSE06 has the charge +2 when bare, and +1 with the passivant. In HSE06's charge +3, +2, +1 and 0 the passivant isn't bonded to As263, as it is in the rest. A level between the two sorts moves the passivant, which may have a barrier. With the passivant: In charge +1, 0 and −1 the atoms ended in different forms in HSE06 and r²SCAN, so part of their difference is one of structure. With the passivant: In HSE06's charge +1 the stack has rebonded well beyond the defect, and an atom over 5 Å away has moved by over 1 Å. Its energy and levels include that rearrangement.", "HISS": -0.2, "r²SCAN": -0.19}, {"member": "at a depth of 3.1 Å (Ga86, which was bonded to four As)", "note": "At mid-gap HSE06 has the charge +1 when bare, and +1 with the passivant. In HSE06's charge +1 the passivant isn't bonded to As263, as it is in the rest. A level between the two sorts moves the passivant, which may have a barrier. Bare: In charge 0 the atoms ended in different forms in HSE06 and r²SCAN, so part of their difference is one of structure. Bare: In HSE06's charge 0 one of the stack's own H atoms has left its bond (Ga102–H114), which makes another defect. Its energy and levels include that reaction.", "HSE06": 0.2, "HISS": 0.13, "r²SCAN": 0.23}, {"member": "at a depth of 9.4 Å (Ga54, which was bonded to four As)", "note": "At mid-gap HSE06 has the charge +1 when bare, and +1 with the passivant. In HSE06's charge +1 the passivant isn't bonded to As263, as it is in the rest. A level between the two sorts moves the passivant, which may have a barrier.", "HISS": 0.07, "r²SCAN": 0.2}]}, {"quantity": "the level +1/0 with the passivant, in eV over the valence edge of In₀.₅Ga₀.₅As", "methods_and_checks": ["Plane-wave PAW DFT, with waves that fade out about a cutoff of 510 eV and end at 561, the one k-point (¼, ¼, ¼) and 0.01 eV of Gaussian smearing. The meta-GGA r²SCAN and the screened hybrid HSE06 each relaxed all the atoms, at a fixed lattice. The learned potential PET-MAD proposed the forms. Each defect is in its lowest held charge, and a group such as OH is whole unless a note says otherwise. A layer's band edges are calculated apart, in the same functional on a k-mesh, and lined up by the potential at its inner atoms. They are the bulk material's, and lack a thin layer's confinement, though a monolayer's are those of the lone sheet. A crystal's have r²SCAN's shift from spin–orbit coupling, which nothing else has, and a glass's lie in the tails of its bands. Against 10 measured activation energies of H₂'s reaction with dangling bonds and of the H's loss, with zero-point terms, HSE06 was 0.35 eV off on average (16% of their size). That missed our marks, but beat predicting no change between like cases. The others' mean misses were: HISS 0.36 eV (17%), r²SCAN 0.39 eV (18%). At the Si and Ge of a channel, its barriers counted from H₂ in the gas were on average 0.33 eV too low (21%), and its energies to free an H atom 0.48 eV too high (18%). Some of the measured barriers count from H₂ dissolved in the oxide, which could move that first error by 0.1 eV (6%) either way. Those are all in Si, SiGe, SiC or SiO₂, and no other material's, passivant's or step's energy was checked. r²SCAN's anharmonic X–H stretches were on average 2.6% from 12 measured ones, some of them on free surfaces. That failed our check, as it did no better between like cases than predicting no change. Against 10 measured levels of dangling bonds at Si and SiC under SiO₂, HSE06 was 0.58 eV off on average (28% of the gap). That failed our check, as it did no better between like cases than predicting no change. On Si its +1/0 levels were on average 0.31 eV too low (28%), and its 0/−1 levels 0.13 eV too high (12%). On SiC those of a C adatom over a second-layer C, which may not be the measured centre, were 2.01 eV too high (62%). Against 46 measured levels of main-group defects in bulk crystals, placed in the middle of such stacks' channels, HSE06 gave a value for 43, and was 0.13 eV off on average (7% of the gap). That missed our marks, but beat predicting no change between like cases. Against 24 measured levels of transition metals placed likewise, HSE06 was 0.18 eV off on average (13% of the gap). That passed our check. Against 9 measured levels in insulators, which are less surely assigned, HSE06 gave a value for 7, and was 0.54 eV off on average (8% of the insulator's calculated gap), mostly too low. That missed our marks, but beat predicting no change between like cases. Against 36 measured valence offsets at insulators, HSE06 was 0.73 eV off on average (36% of their size), mostly too low. That missed our marks, but beat predicting no change between like cases. HSE06's isotropic hyperfine couplings were a median of 22% from 9 measured ones. That missed our marks, but beat predicting no change between like cases. For Al₂O₃ on cation-terminated In₀.₅Ga₀.₅As(001), the HSE06 barrier for holes from In₀.₅Ga₀.₅As into amorphous Al₂O₃, as a mean over its interfaces, is 0.50 eV (19%) under one laboratory's measurement. For Al₂O₃ on cation-terminated In₀.₅Ga₀.₅As(001), the HSE06 barrier for electrons from the valence edge of In₀.₅Ga₀.₅As into amorphous Al₂O₃, as a mean over its interfaces, is 0.08 eV (2%) under the median of 2 laboratories' measurements. On Al₂O₃ on cation-terminated In₀.₅Ga₀.₅As(001): The disorder of so small a cell leaves a built-in field of about 0.5 V/nm in the film, in HSE06, which shifts its levels with depth."], "members": [{"member": "at a depth of 0.6 Å (Ga104, which was bonded to two As and two O)", "note": "In HSE06's charge +3, +2, +1 and 0 the passivant isn't bonded to As263, as it is in the rest. A level between the two sorts moves the passivant, which may have a barrier. With the passivant: In charge +1, 0 and −1 the atoms ended in different forms in HSE06 and r²SCAN, so part of their difference is one of structure. With the passivant: In HSE06's charge +1 the stack has rebonded well beyond the defect, and an atom over 5 Å away has moved by over 1 Å. Its energy and levels include that rearrangement.", "HSE06": 0.9, "r²SCAN": 0.66}, {"member": "at a depth of 3.1 Å (Ga86, which was bonded to four As)", "note": "In HSE06 these two charges are never the lowest together. In HSE06's charge +1 the passivant isn't bonded to As263, as it is in the rest. A level between the two sorts moves the passivant, which may have a barrier. Bare: In charge 0 the atoms ended in different forms in HSE06 and r²SCAN, so part of their difference is one of structure. Bare: In HSE06's charge 0 one of the stack's own H atoms has left its bond (Ga102–H114), which makes another defect. Its energy and levels include that reaction.", "HSE06": 0.87, "HISS": 1.08, "TASK": 0.81, "r²SCAN": 0.61}, {"member": "at a depth of 9.4 Å (Ga54, which was bonded to four As)", "note": "In HSE06 these two charges are never the lowest together. In HSE06's charge +1 the passivant isn't bonded to As263, as it is in the rest. A level between the two sorts moves the passivant, which may have a barrier.", "HSE06": 0.71, "HISS": 0.92, "r²SCAN": 0.44}]}, {"quantity": "the level 0/−1 with the passivant, in eV over the valence edge of In₀.₅Ga₀.₅As", "methods_and_checks": ["Plane-wave PAW DFT, with waves that fade out about a cutoff of 510 eV and end at 561, the one k-point (¼, ¼, ¼) and 0.01 eV of Gaussian smearing. The meta-GGA r²SCAN and the screened hybrid HSE06 each relaxed all the atoms, at a fixed lattice. The learned potential PET-MAD proposed the forms. Each defect is in its lowest held charge, and a group such as OH is whole unless a note says otherwise. A layer's band edges are calculated apart, in the same functional on a k-mesh, and lined up by the potential at its inner atoms. They are the bulk material's, and lack a thin layer's confinement, though a monolayer's are those of the lone sheet. A crystal's have r²SCAN's shift from spin–orbit coupling, which nothing else has, and a glass's lie in the tails of its bands. Against 10 measured activation energies of H₂'s reaction with dangling bonds and of the H's loss, with zero-point terms, HSE06 was 0.35 eV off on average (16% of their size). That missed our marks, but beat predicting no change between like cases. The others' mean misses were: HISS 0.36 eV (17%), r²SCAN 0.39 eV (18%). At the Si and Ge of a channel, its barriers counted from H₂ in the gas were on average 0.33 eV too low (21%), and its energies to free an H atom 0.48 eV too high (18%). Some of the measured barriers count from H₂ dissolved in the oxide, which could move that first error by 0.1 eV (6%) either way. Those are all in Si, SiGe, SiC or SiO₂, and no other material's, passivant's or step's energy was checked. r²SCAN's anharmonic X–H stretches were on average 2.6% from 12 measured ones, some of them on free surfaces. That failed our check, as it did no better between like cases than predicting no change. Against 10 measured levels of dangling bonds at Si and SiC under SiO₂, HSE06 was 0.58 eV off on average (28% of the gap). That failed our check, as it did no better between like cases than predicting no change. On Si its +1/0 levels were on average 0.31 eV too low (28%), and its 0/−1 levels 0.13 eV too high (12%). On SiC those of a C adatom over a second-layer C, which may not be the measured centre, were 2.01 eV too high (62%). Against 46 measured levels of main-group defects in bulk crystals, placed in the middle of such stacks' channels, HSE06 gave a value for 43, and was 0.13 eV off on average (7% of the gap). That missed our marks, but beat predicting no change between like cases. Against 24 measured levels of transition metals placed likewise, HSE06 was 0.18 eV off on average (13% of the gap). That passed our check. Against 9 measured levels in insulators, which are less surely assigned, HSE06 gave a value for 7, and was 0.54 eV off on average (8% of the insulator's calculated gap), mostly too low. That missed our marks, but beat predicting no change between like cases. Against 36 measured valence offsets at insulators, HSE06 was 0.73 eV off on average (36% of their size), mostly too low. That missed our marks, but beat predicting no change between like cases. HSE06's isotropic hyperfine couplings were a median of 22% from 9 measured ones. That missed our marks, but beat predicting no change between like cases. For Al₂O₃ on cation-terminated In₀.₅Ga₀.₅As(001), the HSE06 barrier for holes from In₀.₅Ga₀.₅As into amorphous Al₂O₃, as a mean over its interfaces, is 0.50 eV (19%) under one laboratory's measurement. For Al₂O₃ on cation-terminated In₀.₅Ga₀.₅As(001), the HSE06 barrier for electrons from the valence edge of In₀.₅Ga₀.₅As into amorphous Al₂O₃, as a mean over its interfaces, is 0.08 eV (2%) under the median of 2 laboratories' measurements. On Al₂O₃ on cation-terminated In₀.₅Ga₀.₅As(001): The disorder of so small a cell leaves a built-in field of about 0.5 V/nm in the film, in HSE06, which shifts its levels with depth."], "members": [{"member": "at a depth of 0.6 Å (Ga104, which was bonded to two As and two O)", "note": "In HSE06's charge +3, +2, +1 and 0 the passivant isn't bonded to As263, as it is in the rest. A level between the two sorts moves the passivant, which may have a barrier. With the passivant: In charge +1, 0 and −1 the atoms ended in different forms in HSE06 and r²SCAN, so part of their difference is one of structure. With the passivant: In HSE06's charge +1 the stack has rebonded well beyond the defect, and an atom over 5 Å away has moved by over 1 Å. Its energy and levels include that rearrangement.", "HSE06": 1.08, "HISS": 1.26, "TASK": 0.95, "r²SCAN": 0.74}, {"member": "at a depth of 3.1 Å (Ga86, which was bonded to four As)", "note": "In HSE06 these two charges are never the lowest together. In HSE06's charge +1 the passivant isn't bonded to As263, as it is in the rest. A level between the two sorts moves the passivant, which may have a barrier. Bare: In charge 0 the atoms ended in different forms in HSE06 and r²SCAN, so part of their difference is one of structure. Bare: In HSE06's charge 0 one of the stack's own H atoms has left its bond (Ga102–H114), which makes another defect. Its energy and levels include that reaction.", "HSE06": 0.74, "HISS": 0.91, "TASK": 0.73, "r²SCAN": 0.52}, {"member": "at a depth of 9.4 Å (Ga54, which was bonded to four As)", "note": "In HSE06 these two charges are never the lowest together. In HSE06's charge +1 the passivant isn't bonded to As263, as it is in the rest. A level between the two sorts moves the passivant, which may have a barrier.", "HSE06": 0.66, "HISS": 0.83, "TASK": 0.65, "r²SCAN": 0.43}], "agreement": {"margin": 0.05, "HISS against HSE06": {"on_each_member's_sign": {"agree": 3, "disagree": 0}, "on_each_pair's_order": {"agree": 3, "disagree": 0}, "mean_difference": 0.173, "mean_absolute_difference_as_percent_of_the_mean_size": 21.0, "mean_absolute_difference_in_changes_between_members_as_percent_of_their_mean_size": 2.4}, "TASK against HSE06": {"on_each_member's_sign": {"agree": 3, "disagree": 0}, "on_each_pair's_order": {"agree": 3, "disagree": 0}, "mean_difference": -0.05, "mean_absolute_difference_as_percent_of_the_mean_size": 6.0, "mean_absolute_difference_in_changes_between_members_as_percent_of_their_mean_size": 28.6}, "r²SCAN against HSE06": {"on_each_member's_sign": {"agree": 3, "disagree": 0}, "on_each_pair's_order": {"agree": 3, "disagree": 0}, "mean_difference": -0.263, "mean_absolute_difference_as_percent_of_the_mean_size": 31.9, "mean_absolute_difference_in_changes_between_members_as_percent_of_their_mean_size": 28.6}}}, {"quantity": "the level +1/−1 with the passivant, in eV over the valence edge of In₀.₅Ga₀.₅As", "methods_and_checks": ["Plane-wave PAW DFT, with waves that fade out about a cutoff of 510 eV and end at 561, the one k-point (¼, ¼, ¼) and 0.01 eV of Gaussian smearing. The meta-GGA r²SCAN and the screened hybrid HSE06 each relaxed all the atoms, at a fixed lattice. The learned potential PET-MAD proposed the forms. Each defect is in its lowest held charge, and a group such as OH is whole unless a note says otherwise. A layer's band edges are calculated apart, in the same functional on a k-mesh, and lined up by the potential at its inner atoms. They are the bulk material's, and lack a thin layer's confinement, though a monolayer's are those of the lone sheet. A crystal's have r²SCAN's shift from spin–orbit coupling, which nothing else has, and a glass's lie in the tails of its bands. Against 10 measured activation energies of H₂'s reaction with dangling bonds and of the H's loss, with zero-point terms, HSE06 was 0.35 eV off on average (16% of their size). That missed our marks, but beat predicting no change between like cases. The others' mean misses were: HISS 0.36 eV (17%), r²SCAN 0.39 eV (18%). At the Si and Ge of a channel, its barriers counted from H₂ in the gas were on average 0.33 eV too low (21%), and its energies to free an H atom 0.48 eV too high (18%). Some of the measured barriers count from H₂ dissolved in the oxide, which could move that first error by 0.1 eV (6%) either way. Those are all in Si, SiGe, SiC or SiO₂, and no other material's, passivant's or step's energy was checked. r²SCAN's anharmonic X–H stretches were on average 2.6% from 12 measured ones, some of them on free surfaces. That failed our check, as it did no better between like cases than predicting no change. Against 10 measured levels of dangling bonds at Si and SiC under SiO₂, HSE06 was 0.58 eV off on average (28% of the gap). That failed our check, as it did no better between like cases than predicting no change. On Si its +1/0 levels were on average 0.31 eV too low (28%), and its 0/−1 levels 0.13 eV too high (12%). On SiC those of a C adatom over a second-layer C, which may not be the measured centre, were 2.01 eV too high (62%). Against 46 measured levels of main-group defects in bulk crystals, placed in the middle of such stacks' channels, HSE06 gave a value for 43, and was 0.13 eV off on average (7% of the gap). That missed our marks, but beat predicting no change between like cases. Against 24 measured levels of transition metals placed likewise, HSE06 was 0.18 eV off on average (13% of the gap). That passed our check. Against 9 measured levels in insulators, which are less surely assigned, HSE06 gave a value for 7, and was 0.54 eV off on average (8% of the insulator's calculated gap), mostly too low. That missed our marks, but beat predicting no change between like cases. Against 36 measured valence offsets at insulators, HSE06 was 0.73 eV off on average (36% of their size), mostly too low. That missed our marks, but beat predicting no change between like cases. HSE06's isotropic hyperfine couplings were a median of 22% from 9 measured ones. That missed our marks, but beat predicting no change between like cases. For Al₂O₃ on cation-terminated In₀.₅Ga₀.₅As(001), the HSE06 barrier for holes from In₀.₅Ga₀.₅As into amorphous Al₂O₃, as a mean over its interfaces, is 0.50 eV (19%) under one laboratory's measurement. For Al₂O₃ on cation-terminated In₀.₅Ga₀.₅As(001), the HSE06 barrier for electrons from the valence edge of In₀.₅Ga₀.₅As into amorphous Al₂O₃, as a mean over its interfaces, is 0.08 eV (2%) under the median of 2 laboratories' measurements. On Al₂O₃ on cation-terminated In₀.₅Ga₀.₅As(001): The disorder of so small a cell leaves a built-in field of about 0.5 V/nm in the film, in HSE06, which shifts its levels with depth."], "members": [{"member": "at a depth of 3.1 Å (Ga86, which was bonded to four As)", "note": "In HSE06's charge +1 the passivant isn't bonded to As263, as it is in the rest. A level between the two sorts moves the passivant, which may have a barrier. Bare: In charge 0 the atoms ended in different forms in HSE06 and r²SCAN, so part of their difference is one of structure. Bare: In HSE06's charge 0 one of the stack's own H atoms has left its bond (Ga102–H114), which makes another defect. Its energy and levels include that reaction.", "HSE06": 0.8, "HISS": 1.0, "TASK": 0.77, "r²SCAN": 0.56}, {"member": "at a depth of 9.4 Å (Ga54, which was bonded to four As)", "note": "In HSE06's charge +1 the passivant isn't bonded to As263, as it is in the rest. A level between the two sorts moves the passivant, which may have a barrier.", "HSE06": 0.68, "HISS": 0.87, "TASK": 0.62, "r²SCAN": 0.44}], "agreement": {"margin": 0.05, "HISS against HSE06": {"on_each_member's_sign": {"agree": 2, "disagree": 0}, "on_each_pair's_order": {"agree": 1, "disagree": 0}, "mean_difference": 0.195, "mean_absolute_difference_as_percent_of_the_mean_size": 26.4, "mean_absolute_difference_in_changes_between_members_as_percent_of_their_mean_size": 8.3}, "TASK against HSE06": {"on_each_member's_sign": {"agree": 2, "disagree": 0}, "on_each_pair's_order": {"agree": 1, "disagree": 0}, "mean_difference": -0.045, "mean_absolute_difference_as_percent_of_the_mean_size": 6.1, "mean_absolute_difference_in_changes_between_members_as_percent_of_their_mean_size": 25.0}, "r²SCAN against HSE06": {"on_each_member's_sign": {"agree": 2, "disagree": 0}, "on_each_pair's_order": {"agree": 1, "disagree": 0}, "mean_difference": -0.24, "mean_absolute_difference_as_percent_of_the_mean_size": 32.4, "mean_absolute_difference_in_changes_between_members_as_percent_of_their_mean_size": 0.0}}}]}